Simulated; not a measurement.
{"material": "amorphous SiO₂/largely crystalline HfO₂ with an oxide layer of 75% Zr and 25% Lu", "family": "dipole layers between amorphous silica and largely crystalline hafnia", "design": {"dopant": "Zr", "codopant": "Lu", "share": 25}, "added_cations_1e14_per_cm2": {"Lu": 1.81, "Zr": 5.44}, "method": "Learned potentials made this structure. NEP89 quenched the two films, and PET-MAD relaxed them, and then, with every mass set to 25 u, melted the middle of the stack at 5000 K, held it at 3200 K for 4.5 ps, cooled it to 1400 K in 9 ps and then to 100 K, and relaxed it. r²SCAN at 500 eV (PAW, Γ point, dipole correction) then relaxed it for up to 12 steps, towards 0.12 eV/Å. Atoms tagged 0 stayed where the potentials put them, and those tagged 2 moved as one body. The undoped stacks' and crystalline oxides' values were calculated beforehand in the DFT code, with the same PAW files. A threshold shift is the vacuum step of a blank, which is the same stack with a layer of HfO₂, less this stack's.", "check_against_measurements": "This method missed its check: for six elements, differences between mean shifts were 0.32 V off, where 0.25 was allowed and predicting no change gives 0.44. That supports a large change's direction, and not its size. The other quantities are unchecked. No measured shift was compared for Lu. No measured shift was compared for Zr.", "limits": "There is no silicon channel, gate metal or fixed charge, and the layer was put at the interface by hand. The potentials have no explicit long-range electrostatics. PET-MAD's energies favour large dipoles more than r²SCAN's do, so it probably exaggerates differences between layers. The slab's free faces can set its gap. The melt's height is fixed by an assumed volume for each oxide, which the added thickness mostly repeats.", "note": "This is one small glass. Its step scatters from glass to glass by 0.6 to 1.2 V, depending on the layer, so only the mean of many is a prediction. A state's shares are as the DFT code divides it among the atoms, and another division would give other shares.", "zero_of_the_shifts": "The blank only adds HfO₂ to HfO₂, which should shift nothing, yet its vacuum step lies 0.26 ± 0.05 V from that of the stack with no layer, for an unknown cause. So the zero of these shifts is unsure by about that much, and those from the blank were mostly more negative than the measured ones. This layer's mean shift is negative from the blank and positive from the stack with no layer, so the calculation doesn't show which way it moves a threshold.", "threshold_shift_of_all_cells_V": {"mean": -0.093, "standard_error": 0.061, "cells": 127, "mean_from_the_stack_with_no_layer": 0.165}, "r2SCAN": {"vacuum_step_hafnia_less_silica_eV": -1.707, "slab_gap_eV": 4.018, "highest_filled_state_shares": {"Si": 0.03, "O": 0.92, "Hf": 0.0, "Zr": 0.01, "Lu": 0.04}, "lowest_empty_state_shares": {"Si": 0.01, "O": 0.34, "Hf": 0.06, "Zr": 0.58, "Lu": 0.0}, "threshold_shift_V": 0.199, "largest_force_left_eV_per_angstrom": 0.09, "dopants": {"Lu": {"effective_coordination_number": 5.23, "oxygen_bond_angstrom": 2.217, "share_of_its_oxygens_on_Si": 0.27, "share_of_its_oxygens_on_Hf": 0.55}, "Zr": {"effective_coordination_number": 5.1, "oxygen_bond_angstrom": 2.063, "share_of_its_oxygens_on_Si": 0.3, "share_of_its_oxygens_on_Hf": 0.65}}, "Si_O_Si_bridges": 43, "oxygens_on_one_Si": 10, "O_O_bonds": 0}, "structure_from_the_learned_potentials": {"cell_angstrom": [10.5, 10.5, 29.0], "elements": "Si O O O O O O Si O Si O O Si O Si Si O O O O O O O Si O Si Si Si O Si O O Si O Si O O O Si Si O O O O O O Si Si O O O O O O Si Si O O O O O Si Si O O O O Si O Si O Si O Hf Hf O Hf Hf Hf O O Hf Hf O O Hf Hf O Hf O O O O O O O Hf O Hf Hf O O O Hf O O O O O O Hf O O Hf O O O Hf O O O Hf O O O Hf O Hf O O O O O O O Hf Hf O Hf Hf O O O O O Zr Zr Zr O O O Lu Zr O O O O O Zr O Zr O O Lu O O O", "tags": "00010101010100010110011010101001110000010110100111100011001011001011111012222121222122121121212221111221221122111111122222211221112121211221211111111111111111111111111", "positions_angstrom": [[4.192, 7.309, 6.188], [10.113, 2.678, 6.864], [5.676, 0.878, 5.066], [1.503, 6.314, 13.607], [7.445, 2.252, 6.571], [4.056, 10.319, 10.991], [2.158, 2.069, 6.342], [5.636, 9.892, 10.911], [2.629, 6.923, 5.96], [1.987, 6.04, 15.208], [1.363, 6.406, 8.288], [2.679, 8.026, 10.21], [7.486, 5.762, 8.522], [6.693, 7.176, 8.409], [5.198, 10.013, 5.885], [8.219, 0.316, 9.67], [8.448, 8.192, 6.321], [7.665, 5.122, 9.976], [10.003, 1.923, 12.814], [10.499, 6.681, 5.921], [5.989, 3.708, 5.198], [3.714, 3.333, 10.039], [0.133, 8.334, 9.765], [3.377, 1.341, 7.138], [9.32, 10.471, 10.815], [1.363, 6.176, 6.66], [0.995, 2.457, 12.328], [5.959, 2.256, 5.948], [7.456, 1.503, 13.923], [1.162, 3.162, 7.024], [6.44, 9.789, 6.906], [7.526, 5.742, 12.517], [1.315, 7.218, 9.715], [3.611, 6.145, 15.157], [8.837, 1.728, 7.168], [5.156, 6.067, 5.828], [8.263, 9.516, 8.724], [6.666, 4.734, 7.568], [5.213, 7.354, 9.026], [1.681, 5.456, 12.196], [4.788, 8.552, 5.282], [5.156, 2.122, 16.516], [4.677, 5.936, 9.705], [4.737, 2.256, 7.048], [6.666, 0.438, 10.18], [1.644, 3.34, 8.579], [6.424, 5.077, 5.974], [8.543, 2.541, 13.163], [1.426, 7.41, 15.934], [3.245, 5.203, 11.863], [10.416, 10.111, 15.268], [8.926, 6.031, 7.839], [8.643, 1.626, 8.776], [3.774, 10.405, 6.554], [4.291, 4.704, 10.714], [7.212, 4.607, 11.436], [4.245, 7.67, 7.785], [7.83, 5.786, 5.473], [5.491, 8.473, 10.14], [1.404, 4.589, 6.337], [1.447, 10.045, 11.276], [10.476, 9.333, 11.073], [8.938, 6.659, 6.328], [8.978, 0.225, 6.556], [2.017, 1.827, 13.394], [2.813, 1.052, 8.635], [1.016, 6.131, 10.899], [2.46, 2.393, 9.584], [1.476, 2.115, 10.83], [2.858, 9.246, 11.334], [6.254, 9.733, 12.382], [8.029, 9.513, 7.114], [8.553, 3.718, 14.315], [9.623, 1.52, 23.508], [4.375, 9.354, 22.407], [0.876, 7.915, 23.931], [6.124, 1.519, 23.508], [9.912, 4.201, 15.888], [9.623, 6.77, 23.506], [4.414, 9.675, 20.34], [2.625, 8.237, 22.114], [7.873, 9.357, 22.41], [2.624, 6.766, 23.504], [3.691, 4.975, 17.845], [0.871, 5.474, 23.873], [0.874, 4.103, 22.405], [9.734, 5.55, 19.644], [7.869, 5.476, 23.88], [2.466, 0.366, 19.838], [0.938, 9.383, 20.214], [7.875, 2.669, 23.934], [0.879, 1.43, 19.666], [6.124, 2.989, 22.118], [9.38, 4.494, 17.824], [7.875, 7.918, 23.934], [4.373, 7.915, 23.932], [7.872, 4.106, 22.408], [3.17, 8.637, 12.822], [9.811, 0.176, 19.807], [6.077, 0.361, 19.833], [6.294, 2.277, 19.382], [2.624, 2.987, 22.113], [4.372, 2.666, 23.932], [4.41, 8.288, 18.78], [7.869, 0.227, 23.882], [9.612, 0.267, 21.923], [5.967, 7.085, 18.686], [2.935, 7.284, 19.545], [0.876, 2.665, 23.932], [2.62, 0.262, 21.922], [2.534, 5.359, 19.695], [9.43, 6.057, 15.105], [4.076, 4.024, 20.198], [5.208, 5.974, 16.714], [5.794, 7.759, 14.306], [7.813, 9.822, 20.134], [9.964, 9.692, 17.993], [0.874, 9.353, 22.406], [9.623, 8.241, 22.119], [6.119, 0.266, 21.922], [0.871, 0.224, 23.875], [4.374, 4.104, 22.405], [2.621, 5.512, 21.921], [8.822, 1.462, 18.629], [6.071, 4.866, 15.108], [6.124, 6.767, 23.507], [6.118, 5.516, 21.92], [4.649, 3.239, 18.447], [7.996, 2.494, 16.552], [4.298, 7.864, 16.808], [4.374, 0.224, 23.878], [10.432, 2.174, 15.877], [6.125, 8.24, 22.119], [2.795, 9.658, 18.168], [9.612, 5.516, 21.921], [4.01, 0.353, 16.785], [7.857, 3.265, 18.524], [9.624, 2.991, 22.119], [2.624, 1.517, 23.505], [7.508, 8.193, 17.893], [4.374, 5.473, 23.877], [5.829, 9.787, 18.146], [8.198, 4.265, 20.192], [0.863, 4.387, 20.326], [0.905, 4.07, 12.5], [3.903, 8.353, 14.677], [6.549, 2.923, 15.349], [6.844, 9.624, 14.244], [7.957, 3.198, 11.809], [2.596, 1.684, 16.56], [4.014, 1.323, 18.884], [1.113, 8.166, 18.096], [9.199, 0.594, 16.647], [7.107, 6.886, 16.479], [6.246, 4.296, 17.688], [2.708, 9.893, 15.434], [10.253, 8.494, 12.395], [0.904, 6.167, 18.633], [1.464, 1.004, 15.1], [5.134, 10.111, 15.195], [7.524, 6.374, 14.384], [7.743, 9.792, 16.326], [8.279, 8.247, 14.18], [10.372, 8.069, 14.369], [1.322, 4.68, 15.726], [5.637, 4.25, 11.471], [8.928, 7.261, 18.914]]}, "structure_after_r2SCAN": {"cell_angstrom": [10.5, 10.5, 29.0], "elements": "Si O O O O O O Si O Si O O Si O Si Si O O O O O O O Si O Si Si Si O Si O O Si O Si O O O Si Si O O O O O O Si Si O O O O O O Si Si O O O O O Si Si O O O O Si O Si O Si O Hf Hf O Hf Hf Hf O O Hf Hf O O Hf Hf O Hf O O O O O O O Hf O Hf Hf O O O Hf O O O O O O Hf O O Hf O O O Hf O O O Hf O O O Hf O Hf O O O O O O O Hf Hf O Hf Hf O O O O O Zr Zr Zr O O O Lu Zr O O O O O Zr O Zr O O Lu O O O", "tags": "00010101010100010110011010101001110000010110100111100011001011001011111012222121222122121121212221111221221122111111122222211221112121211221211111111111111111111111111", "positions_angstrom": [[4.192, 7.309, 6.188], [10.113, 2.678, 6.864], [5.676, 0.878, 5.066], [1.548, 6.313, 13.548], [7.445, 2.252, 6.571], [4.062, 10.346, 10.962], [2.158, 2.069, 6.342], [5.637, 9.91, 10.88], [2.629, 6.923, 5.96], [2.053, 6.006, 15.132], [1.363, 6.406, 8.288], [2.69, 8.046, 10.158], [7.486, 5.762, 8.522], [6.693, 7.176, 8.409], [5.198, 10.013, 5.885], [8.219, 0.32, 9.662], [8.448, 8.192, 6.321], [7.688, 5.074, 9.947], [10.07, 1.891, 12.777], [10.499, 6.681, 5.921], [5.989, 3.708, 5.198], [3.759, 3.326, 9.994], [0.149, 8.366, 9.716], [3.377, 1.341, 7.138], [9.321, 10.473, 10.808], [1.363, 6.176, 6.66], [1.042, 2.472, 12.294], [5.959, 2.256, 5.948], [7.538, 1.431, 13.883], [1.162, 3.162, 7.024], [6.44, 9.789, 6.906], [7.636, 5.684, 12.462], [1.321, 7.242, 9.686], [3.673, 6.1, 15.063], [8.837, 1.728, 7.168], [5.156, 6.067, 5.828], [8.263, 9.516, 8.724], [6.666, 4.734, 7.568], [5.213, 7.354, 9.026], [1.698, 5.451, 12.139], [4.788, 8.552, 5.282], [5.208, 2.07, 16.435], [4.699, 5.934, 9.703], [4.737, 2.256, 7.048], [6.665, 0.454, 10.154], [1.644, 3.34, 8.579], [6.424, 5.077, 5.974], [8.597, 2.483, 13.111], [1.505, 7.37, 15.87], [3.257, 5.169, 11.822], [10.47, 10.08, 15.181], [8.926, 6.031, 7.839], [8.643, 1.626, 8.776], [3.774, 10.405, 6.554], [4.325, 4.688, 10.688], [7.254, 4.551, 11.402], [4.245, 7.67, 7.785], [7.83, 5.786, 5.473], [5.482, 8.485, 10.128], [1.404, 4.589, 6.337], [1.462, 10.062, 11.243], [10.496, 9.348, 11.032], [8.938, 6.659, 6.328], [8.978, 0.225, 6.556], [2.09, 1.879, 13.354], [2.813, 1.052, 8.635], [1.029, 6.153, 10.867], [2.488, 2.399, 9.564], [1.513, 2.117, 10.807], [2.872, 9.258, 11.284], [6.269, 9.735, 12.341], [8.029, 9.513, 7.114], [8.608, 3.657, 14.258], [9.708, 1.475, 23.393], [4.46, 9.308, 22.292], [0.961, 7.869, 23.816], [6.209, 1.473, 23.394], [9.983, 4.17, 15.798], [9.708, 6.724, 23.392], [4.487, 9.624, 20.232], [2.71, 8.192, 22.0], [7.958, 9.311, 22.295], [2.709, 6.721, 23.389], [3.759, 4.922, 17.739], [0.955, 5.428, 23.759], [0.959, 4.058, 22.29], [9.812, 5.498, 19.528], [7.954, 5.431, 23.766], [2.539, 0.314, 19.735], [1.015, 9.332, 20.106], [7.96, 2.623, 23.819], [0.956, 1.378, 19.588], [6.209, 2.944, 22.004], [9.442, 4.442, 17.724], [7.96, 7.872, 23.82], [4.458, 7.869, 23.818], [7.957, 4.061, 22.293], [3.207, 8.614, 12.747], [9.887, 0.135, 19.695], [6.142, 0.31, 19.722], [6.36, 2.22, 19.27], [2.709, 2.941, 21.998], [4.457, 2.62, 23.818], [4.466, 8.233, 18.677], [7.954, 0.182, 23.768], [9.697, 0.222, 21.808], [6.036, 7.052, 18.62], [3.003, 7.227, 19.457], [0.961, 2.62, 23.817], [2.704, 0.217, 21.807], [2.61, 5.306, 19.581], [9.479, 6.016, 15.05], [4.154, 3.976, 20.098], [5.272, 5.919, 16.623], [5.853, 7.707, 14.206], [7.881, 9.761, 20.012], [10.054, 9.678, 17.887], [0.959, 9.308, 22.291], [9.707, 8.196, 22.004], [6.204, 0.221, 21.808], [0.955, 0.179, 23.761], [4.459, 4.059, 22.291], [2.705, 5.467, 21.806], [8.895, 1.429, 18.545], [6.142, 4.817, 15.028], [6.209, 6.721, 23.392], [6.203, 5.47, 21.806], [4.72, 3.189, 18.349], [8.017, 2.419, 16.474], [4.359, 7.807, 16.712], [4.459, 0.178, 23.763], [10.486, 2.139, 15.815], [6.21, 8.194, 22.004], [2.859, 9.605, 18.061], [9.696, 5.471, 21.807], [4.065, 0.3, 16.686], [7.918, 3.219, 18.43], [9.708, 2.945, 22.004], [2.709, 1.472, 23.391], [7.563, 8.158, 17.814], [4.458, 5.427, 23.762], [5.881, 9.736, 18.043], [8.274, 4.218, 20.091], [0.939, 4.339, 20.213], [0.898, 4.081, 12.451], [3.96, 8.307, 14.588], [6.585, 2.867, 15.262], [6.91, 9.578, 14.174], [7.972, 3.125, 11.767], [2.647, 1.636, 16.485], [4.08, 1.277, 18.795], [1.156, 8.121, 18.02], [9.252, 0.56, 16.55], [7.146, 6.866, 16.393], [6.312, 4.252, 17.592], [2.77, 9.864, 15.32], [10.302, 8.478, 12.336], [0.98, 6.109, 18.52], [1.519, 0.981, 15.018], [5.199, 10.042, 15.128], [7.574, 6.34, 14.312], [7.811, 9.728, 16.257], [8.345, 8.201, 14.093], [10.434, 8.037, 14.305], [1.39, 4.638, 15.631], [5.666, 4.248, 11.468], [9.036, 7.225, 18.779]]}, "run_times": ["melt and quench of 2 cells with the learned potential PET-MAD, 64 runs (167 atoms): 2,313 to 8,141 s each on 4 vCPUs (AMD EPYC, Intel Xeon).", "r²SCAN relaxation, 128 runs (167 atoms): 123 to 738 s each on 16 vCPUs (AMD EPYC, Intel Xeon).", "HSE06 single point, 4 runs (167 atoms): 659 to 696 s each on 16 vCPUs (AMD EPYC)."]}